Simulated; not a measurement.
{"formula": "Sr3YCoO6", "space_group": "R-3c", "property": "surface energy and band edges", "of": {"face": "(0 2 -2 1)", "terminations": ["O (out of SrYO2), with Sr2Co at 0.94 Å, O at 1.29 Å, O at 1.53 Å, SrYO2 at 1.92 Å and O at 2.32 Å beneath it as cut", "O, with O at 0.24 Å, SrYO (out of SrYO2) at 0.65 Å and O at 1.03 Å beneath it as cut"]}, "method": {"name": "r²SCAN+U (U = 2.3 eV on Co) on a slab", "program": "dft"}, "notes": ["The cut isn't flat, but goes round some atoms.", "The cut breaks 26.0 Sr–O (2.56 to 2.70 Å), 2.6 Co–O (1.99 Å) and 1.3 Y–O (2.25 Å) bonds per nm², for the two new faces together.", "The slab's two sides differ, so its energy and stress are their means, and any pair of numbers is in the order of the terminations.", "With a U, the d or f electrons at a face may have several states, and no other was sought.", "The slab is bare and stoichiometric. A learned potential (PET-OMat) chose its cut.", "The remaining notes are on the crystal's structure and ground state.", "In a compound of low-spin Fe, Co or Ni without moments, the gap in r²SCAN+U can be too wide as well as too narrow."], "caution": "Some of these results are doubtful; see the notes after them.", "values": {"mean_surface_energy_J_per_m2": null, "ionisation_energy_eV": null, "electron_affinity_eV": null}, "structure": {"cell": {"a": 9.689, "c": 11.137}, "sites": [["Sr", "18e", 0.3689, 0, 0.25], ["Y", "6a", 0, 0, 0.25], ["Co", "6b", 0, 0, 0], ["O", "36f", 0.0214, 0.1736, 0.393]], "relaxed_in": "r²SCAN+U (U = 2.3 eV on Co)", "starting_structure": "a guess, made by putting other elements into another crystal's structure, and relaxing or resizing it with learned potentials", "slab": {"atoms": 110, "thickness_A": 19.6, "surface_cell": {"a": 9.3, "b": 9.3, "gamma": 117.2}}}, "ground_state": {"method": "r²SCAN+U", "program": "dft", "energy_above_hull_meV_per_atom": 0, "magnetic_order": "none"}, "notes_on_the_results": {"notes": ["As cut, the slab has an electric field inside, from a polar cut or from charge that passes between its sides, and it wasn't relaxed. Another termination of this face needn't have one. Such a field tilts a slab's levels, and makes its energy depend on its thickness. So its figures are unreliable, and none is given as a value."], "on_the_method": {"known_error": "None applies, since it gives no value."}}, "run_times": {"this_property": ["The learned potential PET-OMat, first guess at the structure, which DFT may not use (22 atoms): 7 s on 4 vCPUs (AMD EPYC).", "The learned potential PET-OMat, screening and relaxations of candidate slabs, 5 runs: from 50 s (at most 128 atoms, 1 face) to 5.1 min (at most 128 atoms, 12 faces) on 16 vCPUs (AMD EPYC), summing to 12 min.", "r²SCAN+U relaxation in a fixed cell, 7 runs (cell with vacuum): from 24 s (66 atoms, 6 k-points, 4 steps) to 14 min (132 atoms, 18 k-points, 6 steps) on 16 vCPUs, summing to 28 min.", "r²SCAN+U single point, 28 runs: from 11 s (66 atoms, 4 k-points, cell with vacuum) to 31 min (132 atoms, 45 k-points, cell with vacuum) on 16 vCPUs, summing to 2.5 h.", "r²SCAN+U single point, 4 runs (22 atoms): from 25 s (54 k-points) to 47 s (63 k-points) on 4 vCPUs (Intel Xeon), summing to 2.2 min.", "r²SCAN+U single point with band energies, 3 runs (cell with vacuum): from 1.7 min (110 atoms, 9 k-points, bands at 17 k-points) to 45 min (132 atoms, 45 k-points, bands at 17 k-points) on 16 vCPUs (Intel Xeon), summing to 50 min.", "r²SCAN+U single point with band energies, 2 runs (22 atoms, bands at 1 k-point): 12 s (3×3×3 k-mesh) and 13 s (32 k-points) on 4 vCPUs (Intel Xeon).", "HSE06 single point with band energies (22 atoms, 32 k-points, bands at 1 k-point): 18 s on 16 vCPUs (AMD EPYC).", "HSE06 single point, 3 runs (cell with vacuum): from 53 s (66 atoms, 4 k-points) to 17 min (88 atoms, 6 k-points) on 16 vCPUs, summing to 19 min.", "Together these used 69 vCPU-hours.", "These runs were for 9 cuts of its faces together."]}}